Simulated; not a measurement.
{"formula": "Hf3RhSi3", "space_group": "Cmcm", "property": "plasma frequency and Fermi velocity", "method": {"name": "r²SCAN", "program": "The DFT code and BoltzTraP2 26.3.1", "known_error": "In our tests on 28 metals, its plasma frequencies missed the measured ones by 13% in the median and were mostly too high, most of all in the magnets Fe and FeSn, at 1.7 and 2.6 times the measured."}, "notes": ["BoltzTraP2 interpolated the bands from 176 irreducible k-points. The sums over the Fermi surface are at 300 K, without spin–orbit coupling. The plasma frequency is Drude's, unscreened. All electrons are taken to have one mean free path λ, which isn't calculated. Correlations that make electrons heavier are left out."], "structure": {"cell": {"a": 3.771, "b": 9.728, "c": 12.527}, "sites": [["Hf", "4c", 0, 0.0032, 0.25], ["Hf", "8f", 0, 0.2907, 0.1018], ["Rh", "4a", 0, 0, 0], ["Si", "4c", 0, 0.7251, 0.25], ["Si", "8f", 0, 0.4205, 0.5966]], "relaxed_in": "r²SCAN", "starting_structure": "a calculated one from the Alexandria database"}, "values": {"plasma_frequency_eV": 2.75, "rms_fermi_velocity_1e5_m_per_s": 4.38, "resistivity_times_mean_free_path_1e-16_ohm_m2": 29.2, "lowest_plasma_frequency_eV": 2.1, "highest_plasma_frequency_eV": 3.59, "resistivity_times_mean_free_path_along_best_axis_1e-16_ohm_m2": 17.4, "resistivity_times_mean_free_path_along_worst_axis_1e-16_ohm_m2": 49.4}, "ground_state": {"method": "r²SCAN", "program": "dft", "energy_above_hull_meV_per_atom": 0, "magnetic_order": "none"}, "notes_on_the_results": {"notes": ["The plasma frequency is 3.59 eV along a, 2.31 along b and 2.10 along c, with a root mean square of 2.75. On their own k-mesh, these sums have 0.25 states per eV and atom at the Fermi level.", "The resistivity times λ is 17.4 × 10⁻¹⁶ Ω m² along a, 39.9 along b and 49.4 along c, with a harmonic mean of 29.2."]}, "run_times": {"this_property": ["r²SCAN single point with band energies, 3 runs (14 atoms, 192 k-points): from 15 s (bands at 76 k-points) to 60 s (bands at 320 k-points) on 16 vCPUs (AMD EPYC), summing to 97 s.", "BoltzTraP2, band interpolation and Boltzmann transport, 2 runs (14 atoms): 3 s (6 bands, 76 irreducible k-points) and 4 s (7 bands, 176 irreducible k-points) on 4 vCPUs (AMD EPYC).", "Together these used 26 vCPU-minutes."]}}